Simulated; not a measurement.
{"subject": "3C-SiC with Ga on 0.926% of the Si sites (4.5×10²⁰ cm⁻³)", "series": ["Dopants on 0.926% of the Si sites of 3C-SiC (4.5×10²⁰ cm⁻³)", "Ga on Si in 3C-SiC"], "host": {"name": "3C-SiC", "space_group": "F-43m", "conventional_vectors_ang": {"a": [4.357, 0.0, 0.0], "b": [0.0, 0.0, 4.357], "c": [0.0, -4.357, 0.0]}, "about": "Its lattice was relaxed beforehand in our DFT code, with r²SCAN.", "conduction_edge_at": "X", "valence_edge_at": "Γ"}, "cell": {"about": "One neutral dopant in a periodic cell with the undoped lattice, so the dopants form an ordered array, all of them substitutional, with no pairs, clusters or compensating defects. It doesn't show whether so much can be dissolved, or how much of it would be active in a real sample. In particular, one neutral dopant can't form a negative DX centre by taking another's electron.", "formula": "Si107C108Ga", "nearest_dopants_apart_ang": 13.1, "vectors_ang": [[13.07, 0.0, 0.0], [0.0, 13.07, 0.0], [0.0, 0.0, 13.07]]}, "structure": {"method": "r²SCAN in VASP 6.6.1 (our patched build), on a k-mesh of 3×3×3, through Γ, with our own optimiser. PBEsol first relaxed 6 starts with no symmetry in a cell of 64 atoms: the dopant on its site, with its neighbours moved out or in, with a bond broken in either of two ways, and shaken. r²SCAN then relaxed the lowest few there, each with the symmetry that it nearly had, and the best once more with no symmetry and a bond stretched. The lowest, and up to three others that might be lower at this concentration, were then relaxed in this cell. A form with less symmetry is taken only if it's lower by about 0.03 eV. In r²SCAN, a dopant whose valence differs from the replaced atom's began with a moment, and unless one is given lost it, or was lower without it. A hybrid's own relaxation, which wasn't run, might trap a carrier that this leaves free.", "site": "Si site, beside 4 C", "point_group": "-43m", "keeps_the_site's_symmetry": true, "dopant's_move_ang": 0.0, "bonds_ang": ["C 2.000", "C 2.000", "C 2.000", "C 2.000"], "the_replaced_atom's_bonds_ang": ["C 1.887", "C 1.887", "C 1.887", "C 1.887"], "atoms_near_the_dopant_ang": ["Ga 0.000 0.000 0.000", "C 1.155 -1.155 -1.155", "C 1.155 1.155 1.155", "C -1.155 -1.155 1.155", "C -1.155 1.155 -1.155", "Si 0.012 2.183 2.183", "Si -0.012 2.183 -2.183", "Si -0.011 -2.183 2.183", "Si 0.012 -2.183 -2.183", "Si 2.183 0.012 2.183", "Si 2.183 -0.011 -2.183", "Si 2.183 2.183 0.012", "Si 2.183 -2.183 -0.011", "Si -2.183 -0.011 2.183", "Si -2.183 0.012 -2.183", "Si -2.183 2.183 -0.011", "Si -2.183 -2.183 0.012", "C 1.089 -1.089 3.267", "C 1.089 1.089 -3.267", "C 1.089 3.267 -1.089", "C 1.089 -3.267 1.089", "C 3.267 -1.089 1.089", "C 3.267 1.089 -1.089", "C -3.267 -1.089 -1.089", "C -3.267 1.089 1.089", "C -1.089 -1.089 -3.267", "C -1.089 1.089 3.267", "C -1.089 3.267 1.089", "C -1.089 -3.267 -1.089"]}, "lattice_strain": {"method": "r²SCAN in VASP 6.6.1 (our patched build): the doped cell's stress, less the undoped cell's and corrected for the plane waves' cutoff and the forces left on its atoms, over the host's stiffness. This is the strain that would free the cell, to first order, averaged over the dopant's orientations. It includes the free carriers' own effect. The bands below are at the undoped lattice, and the gap's further change is the undoped host's under this strain, in r²SCAN.", "known_error": "Against measured lattices, for 17 dopants in Si, Ge, diamond, GaAs, GaSb and two oxides, the median error in the strain over the dopants' density was 0.25 Å³, or 9%, with every sign right, which passed our check. In those oxides, Nb's in SrTiO₃ was 1% too large, and Sn's in In₂O₃ 37% too small. It has no layered host.", "mean_linear_strain_percent": 0.064, "linear_strain_over_the_dopants'_density_ang3": 1.43, "gap's_further_change_eV": 0.001}, "bands": {"method": "Each method is a self-consistent run in VASP 6.6.1 (our patched build) on the structure above, with a Gaussian smearing of 0.08 eV and no spin–orbit coupling. Our own script unfolds its orbitals by projecting them on the host's Bloch states. A doped cell's band edge is where most of the weight of the host's edge state has gone, so the dopant's own states may lie in the gap beyond it. Where the dopant splits degenerate states, an edge or valley is the mean of those that fold onto one k-point of the cell. Changes are from the same cell with no dopant, and an edge's own shift is against the mean potential at the cores of the host's atoms beyond the dopant's neighbours. A share on an atom is that of the weight within all the atoms' spheres. Carriers count as free where over half of their orbital (or 35%, if that gives a whole number of them) lies on the host's few states nearest the edge, or nearly all on its nearest dozen, and the edge itself holds some. Two filled orbitals that share one such state evenly count as one. The plane waves reach 430 eV, with the PAW files C_GW, Ga_d_GW and Si_GW. The undoped host's Fermi surface for that many carriers comes from fine k-meshes of its primitive cell, in the same method, at 0 K, and gives the rigid bands' values. The unfolded band's shift and slope at 4 pairs of k-points then give the values with the dopant, and those with the same carriers in a uniform background in its place. Those points lie away from the array's Bragg planes, on HSE06's surface for the nearest of 0.5, 1, 2 or 3 carriers in the cell. An ordered array also slows an orbital just by mixing in the host's states that it folds nearby, as a random alloy wouldn't. So the slope is divided by that which the same mixture of up to 14 of the nearest would have in the rigid bands. The Fermi level and the edges keep the array's repulsion between those states, except among nearly level ones, whose mean is taken. The optical mass is ne²/ε₀ωp², with ωp unscreened, so a measured plasma edge lies lower by about √ε∞. It has no enhancement by phonons. None of these functionals has the carriers' dynamical screening, which narrows a real doped crystal's gap, and only the hybrid has part of their exchange. The array folds host states near the valence edge onto each other, and the dopant's self-consistent potential mixes them. The scattering potential is the root-mean-square matrix element between those that first become nearly level, about 0.05 eV from the edge and 0.48 Å⁻¹ apart, times the cell's volume. Where a second band is nearly level at the same wavevector, the mean includes the element with it too, which may be zero by symmetry. In the Born approximation the rate of scattering between them goes as its square. It isn't a mobility, and says nothing of scattering between other states. It's left out where the dopant mixes them strongly with further levels.", "known_error": "The masses missed our check against measured plasma energies: for 10 pairs of host and dopant, HSE06's median error was 32%, and the meta-GGAs' 19 to 34%. In HSE06, Mo in In₂O₃ got no mass, and counts as a miss. P in Ge was within 1%, Sn in In₂O₃ about 10% too light, C in GaAs 45% too heavy, and Nb in SrTiO₃ 65% too light. Two labs' masses for Al in ZnO themselves differ by a factor of 1.8. The rise of the absorption edge, or of the Fermi level over the valence edge, missed our check: for 10 donors in oxides and GaN, HSE06's was always above the measured one, by a median of 0.24 eV, or 82%, and the meta-GGAs' by 0.23 to 0.29 eV. It had the right order in 39 of the 41 pairs of one lab's samples that differ by over 0.05 eV. The gap's narrowing by carriers missed our check: for Si in β-Ga₂O₃ and Zn in GaAs, HSE06 gave only about 12% of that inferred from measurements, and the meta-GGAs about 5%. In our tests on F in ZnO and Al in Si, a cutoff of 620 eV with finer grids moved the meta-GGAs' change of gap, Fermi level and mass by at most 1%. For Al in 54 atoms of Si, a finer k-mesh moved HSE06's by 3%, 1% and under 1%. The array's shape matters. For 147 dopants in two shapes of cell, scaled to one concentration, r²SCAN's change of gap differed by a median of 0.012 eV (28% of it), and for one in ten by over 0.04 eV, or more than its own size. Between two shapes of cell, for 120 donors and acceptors in r²SCAN, the dopant's effect on the Fermi level differed by a median of 0.006 eV (2% of its depth), and for one in ten by over 0.04 eV (9%). Its effect on the mass differed by under 4% of the mass for nine in ten.", "r²SCAN, a meta-GGA": {"k_mesh": "4×4×4, shifted off Γ", "spin": "It was started with a moment, and lost it.", "outcome": "Each dopant gives 1 free hole to the host's valence band, or 4.5×10²⁰ cm⁻³.", "undoped_gap_eV": 1.72, "gap_change_eV": -0.038, "conduction_edge": {"shift_eV": 0.032, "weight_kept_percent": 99, "on_the_dopant_percent": 0.5}, "valence_edge": {"shift_eV": 0.07, "weight_kept_percent": 84, "on_the_dopant_percent": 3.1, "split_between": [{"shift_eV": -0.21, "weight_percent": 15}, {"shift_eV": 0.07, "weight_percent": 84}]}, "free_holes": {"with_the_dopant": {"fermi_level_below_the_valence_edge_eV": 0.053, "fermi_level_below_the_conduction_edge_eV": 1.735, "optical_mass_in_electron_masses": 0.738, "unscreened_plasma_energy_eV": 0.915}, "undoped_in_a_uniform_background": {"gap_change_eV": 0.011, "fermi_level_below_the_valence_edge_eV": 0.066, "optical_mass_in_electron_masses": 0.67, "unscreened_plasma_energy_eV": 0.96}, "undoped_with_rigid_bands": {"fermi_level_below_the_valence_edge_eV": 0.066, "optical_mass_in_electron_masses": 0.669, "unscreened_plasma_energy_eV": 0.961, "states_at_the_fermi_level_per_eV_cm3": 9.5e+21}, "rigid_bands'_change_with_spin_orbit_coupling": {"fermi_level's_depth_eV": 0.004, "optical_mass_percent": 2}}, "band_at_the_fermi_surface": {"slope_over_the_undoped_band's": 0.91, "at_each_pair_of_k_points": [0.91, 0.92, 0.92, 0.88], "with_only_the_seven_nearest_put_down_to_the_array": 0.88, "with_the_array's_own_slowing": 0.83, "weight_kept_percent": 71, "on_the_dopant_percent": 3.8, "mostly_in_its_shell": "p", "on_the_replaced_atom_when_undoped_percent": 0.3}, "scattering_potential_for_holes_eV_ang3": 71.0}, "TASK, a meta-GGA made for band gaps": {"k_mesh": "4×4×4, shifted off Γ", "spin": "It was started with a moment, and lost it.", "outcome": "Each dopant gives 1 free hole to the host's valence band, or 4.5×10²⁰ cm⁻³.", "undoped_gap_eV": 1.99, "gap_change_eV": -0.038, "conduction_edge": {"shift_eV": 0.034, "weight_kept_percent": 99, "on_the_dopant_percent": 0.6}, "valence_edge": {"shift_eV": 0.072, "weight_kept_percent": 85, "on_the_dopant_percent": 2.9, "split_between": [{"shift_eV": -0.224, "weight_percent": 14}, {"shift_eV": 0.072, "weight_percent": 85}]}, "free_holes": {"with_the_dopant": {"fermi_level_below_the_valence_edge_eV": 0.055, "fermi_level_below_the_conduction_edge_eV": 2.007, "optical_mass_in_electron_masses": 0.698, "unscreened_plasma_energy_eV": 0.941}, "undoped_in_a_uniform_background": {"gap_change_eV": 0.012, "fermi_level_below_the_valence_edge_eV": 0.068, "optical_mass_in_electron_masses": 0.637, "unscreened_plasma_energy_eV": 0.985}, "undoped_with_rigid_bands": {"fermi_level_below_the_valence_edge_eV": 0.068, "optical_mass_in_electron_masses": 0.636, "unscreened_plasma_energy_eV": 0.986, "states_at_the_fermi_level_per_eV_cm3": 9.1e+21}}, "band_at_the_fermi_surface": {"slope_over_the_undoped_band's": 0.91, "at_each_pair_of_k_points": [0.92, 0.93, 0.92, 0.89], "with_only_the_seven_nearest_put_down_to_the_array": 0.89, "with_the_array's_own_slowing": 0.84, "weight_kept_percent": 72, "on_the_dopant_percent": 3.6, "mostly_in_its_shell": "p", "on_the_replaced_atom_when_undoped_percent": 0.2}, "scattering_potential_for_holes_eV_ang3": 72.0}, "LAK, a meta-GGA made for gaps and bonding": {"k_mesh": "4×4×4, shifted off Γ", "spin": "It was started with a moment, and lost it.", "outcome": "Each dopant gives 1 free hole to the host's valence band, or 4.5×10²⁰ cm⁻³.", "undoped_gap_eV": 2.135, "gap_change_eV": -0.047, "conduction_edge": {"shift_eV": 0.031, "weight_kept_percent": 99, "on_the_dopant_percent": 0.5}, "valence_edge": {"shift_eV": 0.078, "weight_kept_percent": 82, "on_the_dopant_percent": 3.5, "split_between": [{"shift_eV": -0.206, "weight_percent": 17}, {"shift_eV": 0.078, "weight_percent": 82}]}, "free_holes": {"with_the_dopant": {"fermi_level_below_the_valence_edge_eV": 0.053, "fermi_level_below_the_conduction_edge_eV": 2.14, "optical_mass_in_electron_masses": 0.757, "unscreened_plasma_energy_eV": 0.903}, "undoped_in_a_uniform_background": {"gap_change_eV": 0.012, "fermi_level_below_the_valence_edge_eV": 0.068, "optical_mass_in_electron_masses": 0.673, "unscreened_plasma_energy_eV": 0.958}, "undoped_with_rigid_bands": {"fermi_level_below_the_valence_edge_eV": 0.068, "optical_mass_in_electron_masses": 0.672, "unscreened_plasma_energy_eV": 0.959, "states_at_the_fermi_level_per_eV_cm3": 9.3e+21}}, "band_at_the_fermi_surface": {"slope_over_the_undoped_band's": 0.89, "at_each_pair_of_k_points": [0.89, 0.9, 0.9, 0.86], "with_only_the_seven_nearest_put_down_to_the_array": 0.86, "with_the_array's_own_slowing": 0.81, "weight_kept_percent": 69, "on_the_dopant_percent": 4.3, "mostly_in_its_shell": "p", "on_the_replaced_atom_when_undoped_percent": 0.3}, "scattering_potential_for_holes_eV_ang3": 77.0, "notes": ["The mass with the dopant is rough, and may change much with the cell, since the band keeps only 69% of its weight at the sampled k-points."]}, "no_result": {"HSE06": "It wasn't run in this cell."}, "agreement": "The methods agree on the number of free carriers. At the undoped lattice the gap narrows in r²SCAN, TASK and LAK. Against the rigid bands', the optical mass rises in r²SCAN, TASK and LAK."}, "run_times": ["PBEsol relaxation of a doped cell in VASP, 6 runs (64 atoms): 160 to 237 s each on 8 vCPUs (AMD EPYC, Intel Xeon).", "r²SCAN relaxation of a doped cell in VASP (64 atoms): 606 s on 16 vCPUs (AMD EPYC).", "r²SCAN relaxation of a doped cell in VASP, 3 runs (64 to 216 atoms): 1,460 to 2,576 s each on 32 vCPUs (AMD EPYC).", "r²SCAN bands of the doped cell in VASP, 2 runs (216 atoms): 2,589 to 4,003 s each on 32 vCPUs (AMD EPYC).", "r²SCAN stress of the doped cell in VASP (216 atoms): 5,012 s on 32 vCPUs (Intel Xeon).", "r²SCAN stress of the undoped cell in VASP (216 atoms): 1,620 s on 32 vCPUs (AMD EPYC).", "r²SCAN bands of the undoped cell in VASP (216 atoms): 1,839 s on 32 vCPUs (AMD EPYC).", "r²SCAN bands of the undoped cell with carriers in a uniform background in VASP (216 atoms): 1,178 s on 32 vCPUs (AMD EPYC).", "TASK bands of the doped cell in VASP (216 atoms): 3,622 s on 32 vCPUs (AMD EPYC).", "TASK bands of the undoped cell in VASP (216 atoms): 2,108 s on 32 vCPUs (AMD EPYC).", "TASK bands of the undoped cell with carriers in a uniform background in VASP (216 atoms): 1,546 s on 32 vCPUs (Intel Xeon).", "LAK bands of the doped cell in VASP (216 atoms): 4,622 s on 32 vCPUs (AMD EPYC).", "LAK bands of the undoped cell in VASP (216 atoms): 2,272 s on 32 vCPUs (AMD EPYC).", "LAK bands of the undoped cell with carriers in a uniform background in VASP (216 atoms): 1,795 s on 32 vCPUs (AMD EPYC)."]}